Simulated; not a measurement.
{"material": "amorphous Al₅₀Mg₄₀Si₁₀ oxide", "nominal_atomic_percent": {"Al": 21.28, "Mg": 17.02, "O": 57.45, "Si": 4.26}, "how_its_cells_were_made": "The learned potential PET-MAD-S 1.6 cooled 6 melts of about 99 atoms (starting temperature 2900 to 3800 K) at 64 to 83 K/ps, with its pressure corrected to DFT's, to 45% of their starting temperature, and then to 300 K in a few ps. VASP, in r²SCAN+rVV10 without spin, then relaxed each glass's atoms and volume at 0 K. Springs kept the hot anions from pairing. So fast a quench leaves more disorder than a real glass has, and the composition may really crystallise or unmix.", "cell": "Number 6 of 6. One cell's values scatter about the glass's.", "atoms_in_the_cell": {"Al": 20, "Mg": 17, "O": 55, "Si": 4}, "structure": {"method": "A learned potential's quench, last relaxed in r²SCAN+rVV10 by our DFT code.", "cubic_cell_side_angstrom": 10.405, "positions_angstrom": {"Al": [[3.44, 0.71, 9.09], [5.79, 4.45, 8.7], [2.85, 3.29, 3.24], [6.16, 7.33, 9.11], [3.41, 0.34, 1.77], [2.32, 4.98, 0.89], [4.63, 9.4, 4.04], [8.23, 5.51, 7.04], [5.47, 8.1, 1.5], [1.76, 8.05, 1.9], [7.85, 5.99, 4.53], [2.86, 3.89, 8.91], [3.83, 6.37, 7.29], [7.58, 2.69, 2.67], [0.16, 10.3, 2.35], [6.2, 8.02, 6.15], [5.55, 4.95, 2.7], [8.78, 7.88, 2.07], [7.29, 10.29, 2.51], [1.76, 9.99, 5.08]], "Mg": [[1.38, 8.79, 7.56], [8.07, 9.88, 7.72], [8.4, 5.21, 10.14], [0.65, 0.21, 9.97], [10.35, 3.09, 1.41], [10.27, 3.56, 8.77], [3.4, 1.65, 6.35], [3.11, 8.06, 9.75], [0.87, 6.08, 8.48], [8.49, 1.43, 10.25], [9.32, 0.88, 4.68], [4.91, 2.63, 0.78], [0.61, 7.11, 4.42], [3.85, 6.53, 3.94], [10.01, 3.8, 4.56], [6.85, 3.57, 5.59], [6.41, 0.78, 5.35]], "O": [[5.03, 7.9, 4.84], [10.34, 1.15, 1.11], [6.75, 9.62, 6.35], [9.39, 5.34, 8.31], [3.58, 1.85, 2.62], [2.65, 3.2, 5.08], [0.09, 1.62, 8.53], [5.32, 7.3, 7.53], [3.65, 4.06, 0.19], [1.34, 4.58, 9.79], [2.28, 6.83, 0.73], [3.35, 5.73, 5.73], [5.65, 2.14, 6.55], [10.21, 2.39, 5.9], [1.92, 9.83, 1.5], [0.04, 8.46, 2.04], [4.06, 0.9, 0.28], [7.71, 8.08, 8.71], [8.91, 7.08, 0.41], [6.85, 4.49, 7.33], [0.8, 0.43, 3.9], [1.13, 8.48, 5.69], [9.16, 3.4, 2.87], [4.83, 0.38, 8.11], [8.91, 6.83, 3.46], [8.89, 10.09, 3.14], [6.44, 5.01, 4.22], [7.34, 1.31, 1.52], [7.16, 8.67, 1.73], [6.54, 5.7, 9.67], [2.25, 7.5, 3.43], [4.17, 4.91, 8.19], [5.66, 2.78, 9.23], [8.66, 4.75, 5.51], [0.93, 5.21, 4.9], [9.22, 9.76, 9.88], [2.25, 9.79, 9.12], [3.5, 10.35, 4.95], [1.64, 0.56, 6.62], [0.02, 7.85, 8.69], [5.04, 8.09, 10.2], [4.3, 9.22, 2.28], [6.05, 10.32, 3.71], [1.57, 3.94, 2.15], [2.95, 2.23, 8.34], [7.42, 1.12, 8.51], [7.6, 6.92, 6.05], [5.35, 6.62, 2.3], [9.51, 0.06, 6.57], [3.88, 4.69, 3.11], [2.53, 7.19, 8.1], [9.07, 3.4, 10.32], [6.29, 3.64, 1.87], [7.53, 2.08, 4.4], [1.7, 4.44, 7.35]], "Si": [[9.12, 8.17, 9.58], [0.16, 1.23, 6.96], [5.93, 1.58, 8.12], [2.13, 4.61, 5.78]]}}, "density": {"method": "The volume that VASP's r²SCAN+rVV10 gave after the learned potential's quench.", "known_error": "It was 4% from the measured density (root mean square) in 45 oxide glasses and dense films.", "g_per_cm3": 2.87}, "thermal_conductivity": {"method": "Calculated by the harmonic theory of Allen and Feldman, in r²SCAN+rVV10 without spin, by our plane-wave PAW DFT code. That relaxed the cell's atoms again at its volume, to 0.003 eV/Å, and found its force constants by perturbation theory, at 500 eV and Γ. They were interpolated to 4×4×4 wavevectors, with the long-ranged forces of the Born charges. A mode's diffusivity sums its couplings to the others by the heat flux, and we gave that sum's delta function a Gaussian's standard deviation of 1.5 meV, which is four spacings of the lower half of the modes. The modes have Bose–Einstein statistics, and the structure is frozen at every temperature. Anharmonicity, the long free paths of sound waves, any electrons' heat and a film's interfaces are left out.", "known_error": "It usually reads low, and it failed its check on films. For about 55 bulk oxide glasses at room temperature, it gave a median 0.8 of the measured value, and 0.65 to 1.1 for eight in ten. About a quarter of those were measured as diffusivities, which we multiplied by our own heat capacities. For 19 oxide and nitride films the median was 0.8 too, but that range was 0.5 to 1.6, and it predicted the changes between one laboratory's films no better than assuming none. In–Zn and In–Ga–Zn oxides read 0.45 to 0.75, and no oxide of Hf or Zr could be checked. Other temperatures are nearly unchecked, and the cold values can be much lower still, as Si₃N₄'s was at 100 K.", "at_300_k_w_per_m_k": 1.39, "along_x_y_and_z_at_300_k_w_per_m_k": [1.34, 1.37, 1.46], "by_temperature_w_per_m_k": {"100 K": 0.603, "150 K": 0.913, "200 K": 1.13, "250 K": 1.28, "300 K": 1.39, "400 K": 1.52, "500 K": 1.6, "600 K": 1.65}}, "dielectric_response": {"method": "Perturbation theory in r²SCAN+rVV10 by our DFT code, on a shifted 2×2×2 mesh, with the ions' part from the harmonic modes at Γ. One soft mode can dominate that part in a cell.", "known_error": "These weren't themselves checked against measurements. In 356 oxide cells both constants were a median 2% above those of a method in VASP, whose static constant erred by about 25% against measured oxides. That one was 1.6 to 1.8 times too high for five of nine films with much La or Zr, and only 0.4 to 0.6 of the four highest measured constants, those of Nb₂O₅, SrTa₂O₆, LaLuO₃ and a bismuth borate.", "electronic_dielectric_constant": 2.68, "static_dielectric_constant": 7.81, "mean_born_charges_e": {"Al": 2.58, "Mg": 2.0, "O": -1.77, "Si": 2.94}}, "run_times": ["r²SCAN+rVV10 relaxation, perturbation theory with a field and Allen–Feldman sums in our DFT code (96 atoms): 362 s on 16 vCPUs (AMD EPYC)."]}